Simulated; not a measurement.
{"formula": "Ca2VWO6", "space_group": "P2_1/c", "property": "refractive index and optical absorption", "method": {"name": "r²SCAN+U by independent particles, moved to HSE06's gap, without excitons, local fields, phonons or spin–orbit coupling", "program": "dft", "known_error": "We have no test on magnets, and in our tests on 54 other crystals with direct gaps over 1.2 eV, it missed the refractive index measured below the gap by 3% on average."}, "notes": ["In a magnet one shift for all transitions is crude, and those within an ion's own shell, which colour many such crystals, are missing. If p, d or f levels of W form a band edge, spin–orbit coupling mixes them, which can brighten a weak or forbidden transition, though not one that parity forbids, and can shrink the spread between polarisations.", "Spin–orbit coupling, which is left out, narrows the band gap by an estimated 0.09 eV, and may move the onsets by as much.", "HSE06 can hold up moments and open a false gap in a compound that is really a metal, as many with one d electron or a mixed valence are.", "The onsets share the error of HSE06's gap. In our tests on seven magnetic oxides of Ti or V, HSE06's gap was 0.9 to 2.2 eV wider than the measured one.", "Coordinates of k are in the reciprocal axes of the conventional cell.", "The remaining notes are on the crystal's structure and ground state.", "In our tests on oxides, the gap in r²SCAN with a U missed measured ones by 0.5 eV on average, and was about as often too wide as too narrow.", "r²SCAN+U can choose the wrong magnetic order, or give one to a crystal that really has none."], "caution": "The crystal's structure or ground state is in some doubt; see the notes after the results.", "values": {"refractive_index_at_long_wavelengths": 2.74, "electronic_permittivity": 7.51, "refractive_index_at_589_nm": 2.55, "refractive_index_at_589_nm_by_polarisation": {"along b": 2.04, "at 5° from a": 1.97, "nearly perpendicular to the ab plane": 3.53}, "birefringence_at_long_wavelengths": 0.072, "birefringence_at_589_nm": 1.566, "abbe_number": null, "onset_of_direct_absorption_at_1_per_μm_eV": 1.55, "onset_above_band_gap_eV": 0.25, "onset_of_direct_absorption_at_10_per_μm_eV": 1.7, "direct_absorption_at_589_nm_per_μm": 75, "efficiency_of_an_ideal_solar_cell_0.5_μm_thick_by_direct_absorption_percent": 22.9}, "structure": {"cell": {"a": 5.411, "b": 5.575, "c": 9.422, "beta": 124.83}, "sites": [["Ca", "4e", 0.2368, 0.0518, 0.7482], ["V", "2a", 0, 0, 0], ["W", "2d", 0.5, 0, 0.5], ["O", "4e", 0.1685, 0.1943, 0.4571], ["O", "4e", 0.2606, 0.7151, 0.4518], ["O", "4e", 0.3469, 0.0274, 0.259]], "relaxed_in": "r²SCAN+U (U = 1 eV on V and 3 eV on W)", "starting_structure": "a calculated one from the Materials Project"}, "ground_state": {"method": "r²SCAN+U", "program": "dft", "energy_above_hull_meV_per_atom": 2, "magnetic_order": "antiferromagnetic"}, "notes_on_the_results": {"notes": ["Every transition is moved up by 0.55 eV, which makes the least direct gap 1.49 eV, as in HSE06. The band gap in HSE06 is 1.29 eV, and without phonons nothing is absorbed between the two.", "The transition across r²SCAN+U's least direct gap, at the zone-boundary point k = (0.5, 0, 0), is weak: its Kane energy 2|p|²/m is 0.14 eV, as a mean over polarisations. No transition at that point up to 3.0 eV higher has a mean Kane energy of 1 eV.", "Some polarisation reaches 1 per μm at 1.52 eV, and at 1.73 eV all of them do, a spread of 0.21 eV. The first polarisation lies along b and the last perpendicular to the ab plane, 90° apart.", "Up to 8 eV, the mean ε₂, smoothed, has peaks of 20 at 2.0 eV and 7.5 at 5.6 eV.", "Light of 589 nm lies above the direct gap, so the index there is the real part of a complex one, which we haven't tested and which can change fast with the wavelength. The mean index doesn't rise from 656 nm to 486, where it is 4.74 and 0.33, so it has no Abbe number.", "Sunlight (AM1.5G) offers 35.9 mA/cm² above the band gap of 1.29 eV, of which a film 500 nm thick on a mirror, with no reflection at its front, absorbs 25.1 by direct transitions. With only the radiative loss of a perfect absorber with that gap, a film's efficiency would be 22.9%.", "The remaining notes are on the crystal's structure and ground state.", "The lowest calculated mixture of competing phases rests on the fitted energy of W, with which that metal's compounds are usually off by 0.1 eV for each of its atoms, and seldom by over 0.3. Alloys and other metal-rich compounds of W are left out in r²SCAN+U, and one of them might lower the mixture."]}, "run_times": {"this_property": ["HSE06 single point with band energies (20 atoms, 36 k-points, bands at 7 k-points, spin-polarised): 81 s on 16 vCPUs (AMD EPYC).", "PBEsol+U single point (20 atoms, 12 k-points, spin-polarised): 12 s on 4 vCPUs (AMD EPYC).", "HSE06 single point (20 atoms, 36 k-points, spin-polarised): 4.4 min on 16 vCPUs (AMD EPYC).", "r²SCAN+U single point with independent-particle optics, 2 runs (20 atoms, 168 k-points, spin-polarised): 85 s (1 k-point for the optics, 66 empty bands) and 30 min (94 empty bands) on 16 vCPUs (AMD EPYC).", "Together these used 9.8 vCPU-hours."]}}